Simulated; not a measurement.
{"formula": "SmTe3", "space_group": "Cmcm", "property": "electric field gradients and quadrupole couplings", "method": {"name": "r²SCAN+rVV10", "program": "our DFT code", "known_error": "In our tests on 74 crystals, 83 quadrupole couplings of various elements lay typically 10% from the measured ones, and within 25% four times in five, though small ones can be far off."}, "notes": ["The gradients are for atoms at rest. Vzz is the tensor's principal value of largest size. A site's number counts its element's sites in the structure's order.", "Spin–orbit coupling is left out, which can move the gradients at and beside Te. In our tests it moved some heavy elements' by next to nothing, and Bi's in Bi₂Se₃ by over half.", "In our tests on five metals of lanthanides with 4f in the core, each relaxed in both codes, our DFT code's and VASP's gradients at atoms other than the lanthanide and Pt differed by up to a quarter, and small ones and their asymmetries by more.", "The remaining notes are on the crystal's structure and ground state.", "Sm is calculated as trivalent, with its 4f electrons held in the core, so their moment and levels are left out. Its PAW file is pslibrary's, regenerated with an added f projector that was set by agreement with VASP.", "The ground state's values with spin–orbit coupling are our DFT code's without it, plus the changes that VASP finds in r²SCAN, since our DFT code can't add it with our PAW files that hold 4f electrons in the core."], "caution": "Some of these results are doubtful; see the notes after them.", "values": {"sites": {"Sm": {"Vzz_1e21_V_per_m2": null}, "Te1": {"Vzz_1e21_V_per_m2": -5.63, "asymmetry": 0.25, "Vzz_axis": "along b (towards a neighbouring Sm)"}, "Te2": {"Vzz_1e21_V_per_m2": -59.9, "asymmetry": 0.11, "Vzz_axis": "along b"}, "Te3": {"Vzz_1e21_V_per_m2": -60.3, "asymmetry": 0.02, "Vzz_axis": "along b"}}}, "structure": {"cell": {"a": 4.308, "b": 26.011, "c": 4.38}, "sites": [["Sm", "4c", 0, 0.1694, 0.25], ["Te", "4c", 0, 0.2945, 0.25], ["Te", "4c", 0, 0.5719, 0.25], ["Te", "4c", 0, 0.9278, 0.25]], "relaxed_in": "r²SCAN+rVV10", "starting_structure": "a measured one from the Crystallography Open Database"}, "ground_state": {"method": "r²SCAN+rVV10", "program": "our DFT code", "energy_above_hull_meV_per_atom": 0, "magnetic_order_without_4f_moments": "none"}, "notes_on_the_results": {"notes": ["In 10²¹ V/m², Vzz comes out as −0.23 (asymmetry 0.72) at Sm. That isn't given as a value, since the 4f electrons are frozen as a round shell, which leaves out their own gradient.", "At Te1, a coarser mesh of k-points changes the gradient by 5%.", "By Löwdin's projections, Te1's p orbital along the axis of Vzz holds 1.56 electrons, and the two across it 1.51 each on average; Te2's p orbital along the axis of Vzz holds 1.68 electrons, and the two across it 1.22 each on average; Te3's p orbital along the axis of Vzz holds 1.69 electrons, and the two across it 1.22 each on average. These counts move charge from anions to cations, so they compare only between sites with like neighbours, and to about 0.03 electron. In our tests such counts followed large changes of a gradient, but not always those of about 10%."]}, "run_times": {"this_property": ["Our DFT code, r²SCAN+rVV10 single point with electric field gradients, 2 runs (8 atoms): 19 s (810 k-points) and 25 s (1,600 k-points) on 16 vCPUs (AMD EPYC).", "Our DFT code, r²SCAN+rVV10 single point (8 atoms, 480 k-points): 14 s on 16 vCPUs (AMD EPYC).", "Together these used 15 vCPU-minutes."]}}